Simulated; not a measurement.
{"formula": "C2H6O6Sr", "space_group": "P2_12_12_1", "property": "orbital make-up of the electronic states", "method": {"name": "r²SCAN+rVV10, with Löwdin's projections of the states", "program": "our DFT code", "known_error": "In our tests on 61 crystals, our DFT code and VASP agreed within 0.05 eV on a centre and 1 point on a share nine times in ten, but another choice of orbitals often changes a share by 10 to 60% of itself, and typically moves a centre by 0.1 eV, or by 0.3 for an early metal's d and 0.7 for a metal's p."}, "notes": ["Our DFT code projects the states on free atoms' orbitals, made orthogonal by Löwdin's method, and our own script averages over energy, so counts and shares are approximate.", "A shell's centre is the mean energy of the middle 80% of its filled states, over all its element's atoms, and its marks are the means around their 10% and 90% points. Its count includes its share of the bonds, so a formally empty shell has one too.", "What a shell has below the lowest energy that is counted, as in the 2s bands of N, O and F, is left out, so its count can be short.", "Energies are from the valence-band top, and states are counted down to −12 eV. A shell may have gaps between its marks, so its centre is a mean and needn't be a level. Weight in a distant band can pull a mark far out, and the centre too.", "The shares of the highest filled and the lowest empty state are means over any states that are degenerate with them. Those within 0.3 eV can differ, since a flatter band nearby can outweigh that state.", "The rest of the states lies in shells that aren't named, such as most elements' outer s, or in no orbital, as between the atoms. Most metals' empty p shells aren't projected on, so their neighbours' counts and shares take in part of that weight.", "The empty d shell of Sr is projected on for the shares, and not for the counts.", "The d shell of Sr is wide enough to take in part of the neighbours' states, so its weight in the filled states can be too high.", "The remaining notes are on the crystal's structure and ground state.", "The gap in r²SCAN+rVV10 is typically 20 to 30% too narrow, by our tests."], "caution": "The crystal's structure or ground state is in some doubt; see the notes after the results.", "structure": {"cell": {"a": 7.022, "b": 7.232, "c": 11.959}, "sites": [["Sr", "4a", 0.2008, 0.2438, 0.4288], ["H", "4a", 0.0179, 0.7194, 0.416], ["H", "4a", 0.0184, 0.4636, 0.9174], ["H", "4a", 0.1153, 0.0711, 0.665], ["H", "4a", 0.1123, 0.9485, 0.2623], ["H", "4a", 0.1262, 0.4694, 0.6925], ["H", "4a", 0.2089, 0.1218, 0.8338], ["C", "4a", 0.0457, 0.1528, 0.0099], ["C", "4a", 0.2168, 0.5277, 0.1862], ["O", "4a", 0.0307, 0.0892, 0.6], ["O", "4a", 0.0459, 0.9792, 0.0064], ["O", "4a", 0.1135, 0.2562, 0.9351], ["O", "4a", 0.1283, 0.4335, 0.2578], ["O", "4a", 0.1412, 0.618, 0.1084], ["O", "4a", 0.2533, 0.0243, 0.7816]], "relaxed_in": "r²SCAN+rVV10", "starting_structure": "a calculated one from the Materials Project"}, "values": {"filled_shells": {"H 1s": {"electrons_per_atom": 0.5, "centre_eV": -5.68, "lower_mark_eV": -8.5, "upper_mark_eV": -0.2}, "C 2p": {"electrons_per_atom": 1.9, "centre_eV": -5.32, "lower_mark_eV": -8.4, "upper_mark_eV": -3.7}, "O 2p": {"electrons_per_atom": 4.9, "centre_eV": -2.71, "lower_mark_eV": -6.6, "upper_mark_eV": -0.2}}, "shares_within_0.3_eV_of_the_valence_band_top_percent": {"O 2p": 86, "H 1s": 9, "C 2p": 2, "Sr 4d": 1, "the rest": 2}, "shares_within_0.3_eV_of_the_conduction_band_bottom_percent": {"C 2p": 54, "O 2p": 32, "Sr 4d": 5, "H 1s": 1, "the rest": 8}, "shares_of_the_highest_filled_state_percent": {"O 2p": 81, "H 1s": 13, "C 2p": 2, "Sr 4d": 1, "the rest": 3}, "shares_of_the_lowest_empty_state_percent": {"C 2p": 54, "O 2p": 29, "Sr 4d": 9, "H 1s": 1, "the rest": 7}}, "ground_state": {"method": "r²SCAN+rVV10", "program": "our DFT code", "energy_above_hull_meV_per_atom": 79, "magnetic_order": "none"}, "notes_on_the_results": {"notes": ["The remaining notes are on the crystal's structure and ground state.", "Learned potentials relaxed some other structures of this formula and put them higher, and DFT didn't calculate them, so one may still be lower."]}, "run_times": {"this_property": ["Our DFT code, r²SCAN+rVV10 single point with density of states, 2 runs (60 atoms, 48 k-points, 320-point k-mesh for the density of states): 2.9 to 3.2 min each on 16 vCPUs (AMD EPYC).", "Of these, the runs added for the analysis of the shells (methods run: r²SCAN+rVV10) used 46 vCPU-minutes.", "Of these, the runs added for the analysis of the band edges (methods run: r²SCAN+rVV10) used 51 vCPU-minutes.", "A calculation may also rest on runs that weren't added for it."]}}